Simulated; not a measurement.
{"molecule": "HfCp(OMe)2", "what": "The cross section and rate for the ionisation of (cyclopentadienyl)dimethoxohafnium by electrons, with its polarisability, in the gas", "formula": "C7H11HfO2", "ligands": {"Cp": "cyclopentadienyl", "OMe": "methoxo"}, "about": "Each species is calculated as one molecule in vacuum, in its lowest form found. Molecules are chosen to fill series, and some have never been made.", "series": ["The ions of MCp(OMe)2, in the gas", "The ions of Hf(OMe)2X, in the gas", "The ions of HfCpX2, in the gas", "The ions of HfCpₙ(OMe)2, in the gas", "The ions of HfCp₃₋ₙ(OMe)ₙ, in the gas", "The ions of HfCp(OMe)ₙ, in the gas"], "method": {"structure": "The lowest form found of the neutral, a doublet, from starts that the learned potential OrbMol-v2 proposed. It was relaxed in ωB97X-D3(BJ), in PySCF.", "cross_section": "The binary-encounter-Bethe (BEB) model of Kim and Rudd (Phys. Rev. A 50, 3954), a formula with no fitted constant, on the binding and kinetic energies of Hartree–Fock orbitals from PySCF 2.15.1. Those are in def2-TZVP. The level with the largest share (100%) of the orbital that ωB97X-D3(BJ)'s ion lacks is moved to ωB97M-V's vertical ionisation energy, as is any that lies above that, and the others keep Hartree–Fock's energies, which are often too deep. The rates depend strongly on those levels, so they're rougher than the peak. It's the total over all the ions that a collision gives, but leaves out excitation followed by autoionisation. Orbitals of like energies are listed together. Atoms beyond Ne have that basis uncontracted, and SBKJC core potentials, after Huo and Kim (Chem. Phys. Lett. 319, 576). Ionisation from those cores is left out.", "on_G₀W₀'s_levels": "The same sum, on ωB97X-D3(BJ)'s orbitals in that basis, with their binding energies from PySCF's G₀W₀ (density-fitted, by analytic continuation), and with no level moved. Each estimates a band of the photoelectron spectrum, without spin–orbit coupling, though beyond about 20 eV a real band often breaks up into satellites. Levels that DFT puts deeper than 40 eV only keep DFT's energies, and are marked so. A level's make-up is Löwdin's, in the free atoms' orbitals. Each spin has levels of its own, which only roughly stand for the ion's multiplets.", "dipole_and_polarisability": "ωB97M-V without its VV10 term, in PySCF, with all electrons in x2c-TZVPPall and diffuse functions. The polarisability is the electronic part alone, from the dipole in small static fields."}, "checks_against_measurements": ["On 1 measured peak cross section of a transition metal's compound, BEB on Hartree–Fock's levels is off by 0.30 Å² (2.0%), but that is too few to judge. BEB on G₀W₀'s levels is off by 9.7%.", "The rates, and the cross sections away from the peak, aren't checked.", "On 23 measured first photoelectron bands of transition metals' compounds (mostly closed shells), G₀W₀ is off by a mean of 0.25 eV (2.6%) and at most 0.7 eV, which passes the limit of 5% that was set beforehand. Their deeper levels aren't checked.", "On 16 measured polarisabilities (of hydrides, halides, three metallocenes and OsO4), ωB97M-V is off by a mean of 0.31 Å³ (3.6%), which passes the limit of 6% that was set beforehand, as do its trends. It had no case like this one, so this counts as unchecked."], "vertical_ionisation_energy_eV": {"ωB97M-V": 5.72, "PBE0-D3(BJ)": 5.77, "r²SCAN-D4": 5.85, "B2GP-PLYP-D3(BJ)": 5.68}, "Hartree–Fock_orbitals_[binding_eV,kinetic_eV,electrons]": [[6.5, 25.3, 1, "moved to the ionisation energy"], [9.1, 31.2, 1], [9.3, 30.5, 2], [9.4, 28.4, 1], [11.4, 50.9, 3], [11.7, 49.5, 3], [12.0, 47.4, 2], [14.5, 36.3, 4], [14.7, 29.6, 2], [15.2, 34.6, 4], [16.3, 33.8, 4], [16.3, 39.8, 4], [16.4, 43.9, 2], [16.8, 46.1, 2], [19.4, 25.9, 2], [20.3, 35.6, 4], [24.2, 43.7, 4], [26.4, 41.2, 4], [32.0, 39.0, 2], [35.0, 70.5, 4], [42.8, 44.2, 1], [44.3, 42.9, 5], [80.4, 33.0, 2], [306.0, 435.9, 14], [558.3, 794.4, 4]], "BEB_cross_section_Å²": {"8 eV": 0.663, "10 eV": 1.38, "12 eV": 2.51, "15 eV": 4.69, "20 eV": 9.3, "30 eV": 16.4, "50 eV": 22.4, "70 eV": 23.8, "100 eV": 23.4, "200 eV": 18.8, "500 eV": 11.1, "1000 eV": 6.78}, "its_peak": {"eV": 76, "Å²": 23.9}, "BEB_rate_coefficient_for_Maxwellian_electrons_m³_per_s": {"kT = 2 eV": {"value": 1.9e-15, "with_the_methods'_highest_and_lowest_ionisation_energies": [1.8e-15, 1.9e-15]}, "kT = 3 eV": {"value": 8.8e-15, "with_the_methods'_highest_and_lowest_ionisation_energies": [8.4e-15, 8.9e-15]}, "kT = 5 eV": {"value": 4e-14, "with_the_methods'_highest_and_lowest_ionisation_energies": [3.9e-14, 4e-14]}, "kT = 10 eV": {"value": 1.8e-13, "with_the_methods'_highest_and_lowest_ionisation_energies": [1.7e-13, 1.8e-13]}}, "on_G₀W₀'s_levels": {"G₀W₀_levels_[binding_eV,kinetic_eV,electrons,make-up]": [[5.7, 25.5, 1, "65% Hf 5d, 27% Hf 6s"], [8.9, 38.3, 2, "74% C 2p"], [9.1, 31.4, 2, "86% C 2p"], [10.2, 50.9, 4, "61% O 2p"], [10.5, 51.2, 2, "62% O 2p"], [10.8, 49.4, 2, "59% O 2p"], [13.2, 37.1, 4, "78% C 2p"], [13.4, 33.4, 3, "77% C 2p"], [13.8, 35.1, 3, "70% C 2p, 26% H 1s"], [15.0, 51.2, 2, "50% O 2p, 26% C 2p"], [15.1, 33.7, 8, "48% C 2p, 24% O 2p"], [15.3, 47.1, 2, "46% O 2p, 32% C 2p"], [17.6, 26.2, 2, "56% C 2p, 30% H 1s"], [18.0, 36.5, 4, "48% C 2p, 25% C 2s"], [21.6, 45.7, 4, "36% C 2s, 32% H 1s"], [22.5, 42.0, 4, "54% C 2s, 29% C 2p"], [26.9, 39.5, 2, "62% C 2s, 23% C 2p"], [29.7, 70.9, 4, "62% O 2s"], [38.8, 43.9, 1, "99% Hf 5p"], [40.2, 42.8, 5, "95% Hf 5p", "DFT's"], [72.2, 33.5, 2, "97% Hf 5s", "DFT's"], [280.0, 435.5, 14, "99% C 1s", "DFT's"], [522.2, 793.8, 4, "100% O 1s", "DFT's"]], "BEB_cross_section_Å²": {"8 eV": 0.69, "10 eV": 1.5, "12 eV": 3.09, "15 eV": 5.88, "20 eV": 11.6, "30 eV": 19.6, "50 eV": 26.1, "70 eV": 27.4, "100 eV": 26.7, "200 eV": 21.2, "500 eV": 12.5, "1000 eV": 7.57}, "its_peak": {"eV": 73, "Å²": 27.4}, "BEB_rate_coefficient_for_Maxwellian_electrons_m³_per_s": {"kT = 2 eV": 2.2e-15, "kT = 3 eV": 1e-14, "kT = 5 eV": 4.9e-14, "kT = 10 eV": 2.1e-13}, "agreement": "Its first level, at 5.66 eV, is 1% below ωB97M-V's vertical ionisation energy. Its peak is 15% above that on Hartree–Fock's levels, and its rate at kT = 3 eV is 19% above theirs."}, "in_ωB97M-V": {"dipole_moment_D": 0.23, "mean_polarisability_Å³": 20.0}, "atoms_in_ωB97X-D3(BJ)_Å": "Hf 0.000 0.000 0.000; C -2.186 0.698 -0.955; C -2.450 0.195 0.349; C -2.151 -1.195 0.358; C -1.754 -1.558 -0.961; C -1.775 -0.400 -1.764; H -2.331 1.723 -1.293; H -2.781 0.783 1.205; H -2.264 -1.874 1.203; H -1.449 -2.555 -1.282; H -1.490 -0.344 -2.815; C 2.431 -1.241 -1.880; O 1.500 -0.665 -1.020; H 1.931 -1.801 -2.692; H 3.088 -1.942 -1.335; H 3.069 -0.465 -2.342; C 0.810 1.822 2.656; O 0.513 1.055 1.533; H 1.368 1.228 3.401; H -0.113 2.194 3.137; H 1.429 2.695 2.382", "run_times": ["ωB97X-D3(BJ) relaxations of a neutral species, with its vibrations, and its single points in four functionals and with spin–orbit coupling, and its ions at that structure, its Hartree–Fock orbitals and its dipole in small fields, in PySCF (21 atoms): 1,399 s on 16 vCPUs (Intel Xeon).", "ωB97X-D3(BJ) single points of a neutral and its cation, with the neutral's Hartree–Fock orbitals and G0W0 levels, in PySCF (21 atoms): 402 s on 16 vCPUs (Intel Xeon)."]}